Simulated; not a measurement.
{"fragment": "RuF3", "formula": "RuF3", "face": "CsCl-type RuSi(110)", "about": "Part of a network of reactions for the thermal atomic layer deposition of RuSi on itself. The slab was cut from the crystal at rev-vdW-DF2's lattice (a = 2.931 Å), and is 6.3 Å thick, with its lowest 50% of atoms held and Ru and Si outermost. In rev-vdW-DF2 it had the lowest surface energy of 8 endings of 5 low-index faces that aren't polar, each in its smallest cell, at chemical potentials midway between those of the film's equilibria with its two neighbouring solids. In rev-vdW-DF2's tests of this slab with Cl, CO and an adatom, a finer k-mesh than the energies' moved an energy of adsorption by up to 0.03 eV (1.5%), a wider cell (where the site was the same) by 0.02 eV (1.1%), and more held layers by 0.04 eV (2.2%), where the percentages are of those energies' mean size. The film is taken to be this form of the crystal, though it may grow in another, or be amorphous.", "method": "Plane-wave PAW DFT. rev-vdW-DF2 made the structures and vibrations, from starts that learned potentials proposed, and r²SCAN+rVV10, optB88-vdW and RPBE are single points on those structures. optB88-vdW is close kin to rev-vdW-DF2, so their agreement shows little, and RPBE has no dispersion, so it binds large fragments too weakly. A star marks what is adsorbed. Each fragment is alone in its cell on a clean face, where a film that grows is crowded and rough. Energies are electronic, with no zero-point energy unless they say so. The slab is Ru32Si32, with its lowest 32 atoms held, in a cell of 0.97 nm² by 22.5 Å, with a dipole correction. Its k-mesh is 2×2 shifted for structures and 3×3 for energies, which are extrapolated from a Gaussian smearing of 0.2 eV. Each energy had a search for lower electronic states. rev-vdW-DF2's also tested for a magnet, and the other methods have spin only where it found one. Free molecules and solids were relaxed in rev-vdW-DF2 too, in cells and meshes of their own, and each method has one cutoff for them and the slab. Atoms count as bonded within 1.22 times the sum of their covalent radii plus 0.1 Å, and hollows of different stacking aren't told apart. Wavenumbers are with the slab held still, so by the reduced mass the stretch of a bond to one of its atoms is too low, by up to about half where that atom is much the lighter.", "search": "The learned potential PET-MAD relaxed 112 starts, which were made by docking it at random sites. It then tried 64 changes to the lowest. Another learned potential relaxed 144 more starts. DFT relaxed 3 of the proposed structures.", "known_errors": ["Against 9 binding energies of H, O and small molecules on Ru, Rh and Ir, derived from measurements, the mean absolute error was 0.33 eV (29% of the mean size) in rev-vdW-DF2, 0.49 (43%) in r²SCAN+rVV10, 0.33 (29%) in optB88-vdW and 0.29 (25%) in RPBE. In rev-vdW-DF2, all of them were too strong. RPBE's error is mostly that of NH₃ and two alkanes, which it binds too weakly or not at all. In rev-vdW-DF2, 7 differences between them of over 0.2 eV (0.61 on average) were 25% off, and 100% had the right sign. So rev-vdW-DF2 missed our pass mark (0.2 eV and 25%, with differences under 50% off and 85% right in sign). Trends between faces are barely tested. No measured case had a halogen, a precursor or a large ligand, or was on Mo or a compound.", "In all 26 whole reactions that were checked against tabulated enthalpies (of metal halides, carbonyls and RuO₄), all four methods put the way from the gaseous precursor to the film too far uphill, by a mean 1.6 to 1.9 eV a molecule (47% to 57% of the mean size). Their spread doesn't show this error, and how it's shared among the steps is unknown.", "A random 75 early fragments were searched again, about three times as hard and from another seed. In rev-vdW-DF2 that found a state over 0.1 eV lower (3% of a mean formation energy) in 6 of them, by at most 0.8 eV. The larger ones among them had had about 50 to 65 starts on PET-MAD, where later ones have 112."], "first_starts_that_became_something_else_on_PET-MAD": {"RuF2* + F*": 47, "RuF* + 2 F*": 2}, "adsorption_energy_eV": {"reaction": "RuF3(g) → RuF3*", "unpaired_electrons_in_the_gas": 3, "rev-vdW-DF2": -3.98, "r²SCAN+rVV10": -3.94, "optB88-vdW": -3.96, "RPBE": -2.7, "range": "1.28 eV, 35% of their mean size (0.04 eV without RPBE)", "signs": "agree"}, "formation_energy_eV": {"reaction": "Ru(solid) + 3 HF(g) → RuF3* + 1.5 H2(g)", "rev-vdW-DF2": 0.46, "r²SCAN+rVV10": 0.08, "optB88-vdW": 0.14, "RPBE": 1.07, "range": "0.99 eV, 226% of their mean size (0.38 eV without RPBE)", "signs": "agree"}, "desorption": {"about": "Whole, by detailed balance with an ideal gas, assuming that every collision sticks with no barrier, on 15 sites a nm². It may react sooner. The adsorbate's atoms vibrate harmonically on a rigid slab, with imaginary modes and those under 50 cm⁻¹ raised to that, which understates the entropy of what is loosely bound.", "°C": [200, 300, 400], "rev-vdW-DF2_zero_point_change_on_adsorbing_eV": 0.06, "free_energy_of_adsorption_at_10_Pa_eV": {"rev-vdW-DF2": [-2.41, -2.1, -1.79], "r²SCAN+rVV10": [-2.37, -2.06, -1.75], "optB88-vdW": [-2.4, -2.08, -1.77], "RPBE": [-1.13, -0.82, -0.51]}, "log10_rate_constant_per_s": {"rev-vdW-DF2": [-21.9, -14.7, -9.6], "r²SCAN+rVV10": [-21.4, -14.3, -9.3], "optB88-vdW": [-21.7, -14.6, -9.6], "RPBE": [-8.3, -3.4, -0.1], "range": [13.6, 11.3, 9.5], "range_without_RPBE": [0.5, 0.4, 0.3]}}, "in_rev-vdW-DF2": {"bonded": "Ru to 2 Ru and 2 Si; F to 1 Ru (×2)", "bonds_to_the_slab_Å": {"Ru1–Si(s)": [2.35, 2.35], "Ru1–Ru(s)": [2.78, 2.78], "F2–Ru(s)": [2.1], "F4–Ru(s)": [2.1]}, "own_bonds_Å": {"Ru1–F2": 2.04, "Ru1–F3": 1.87, "Ru1–F4": 2.04}, "bader_charge_e": -1.25, "bader_charges_e": {"Ru1": 0.49, "F2": -0.6, "F3": -0.54, "F4": -0.6}, "work_function_eV": {"clean": 5.14, "with_it": 6.25}, "d_band_centre_of_the_bonded_atoms_when_clean_eV": -1.33, "largest_move_of_a_slab_atom_Å": 0.28, "wavenumbers_cm-1": "67 97 117 154 192 201 221 354 367 433 461 611", "poses_and_their_eV_above_it_on_the_structures_mesh": [["Ru to 2 Ru and 2 Si; F to 1 Ru (×2)", 0.0], ["Ru to 2 Ru and 2 Si; F to 1 Si (×2)", 0.05], ["Ru to 2 Ru and 1 Si; F to 1 Si; F to 1 Ru", 0.13]], "structure_Å": "Ru1 0.00 0.00 1.75; F2 1.65 -1.16 1.99; F3 0.00 -0.01 3.62; F4 -1.65 1.17 1.99; Si(s) -0.98 -1.39 0.14; Si(s) 0.98 1.39 0.14; Ru(s) -1.69 1.20 -0.10; Ru(s) 1.69 -1.19 -0.10"}, "run_times": ["a search for a fragment's poses with the learned potential PET-MAD (68 atoms): 811 s on 16 vCPUs (Intel Xeon).", "relaxations with a learned potential, and not DFT (68 atoms): 18 s on one shared H100.", "rev-vdW-DF2 relaxation of a slab, 4 runs (64 to 68 atoms): 22 to 206 s each on 16 vCPUs (AMD EPYC, Intel Xeon).", "rev-vdW-DF2 single point on a slab, with a search for lower electronic states, 4 runs (64 to 68 atoms): 13 to 158 s each on 16 vCPUs (AMD EPYC).", "r²SCAN+rVV10 single point on a slab, with a search for lower electronic states, 2 runs (64 to 68 atoms): 57 to 141 s each on 16 vCPUs (AMD EPYC, Intel Xeon).", "optB88-vdW single point on a slab, with a search for lower electronic states, 2 runs (64 to 68 atoms): 25 to 32 s each on 16 vCPUs (AMD EPYC).", "RPBE single point on a slab, with a search for lower electronic states, 2 runs (64 to 68 atoms): 15 to 21 s each on 16 vCPUs (AMD EPYC).", "rev-vdW-DF2 force constants of an adsorbate by finite differences in the DFT code (68 atoms): 173 s on 16 vCPUs (AMD EPYC)."]}